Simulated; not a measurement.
{"material": "Fe₃Si on CdS(000-1)", "family": "semiconductors under one contact", "design": {"semiconductor": "CdS", "face": "(000-1)", "contact": "Fe3Si"}, "name": "Fe₃Si on CdS(000-1)", "semiconductor": "CdS", "semiconductor_face": "(000-1)", "contact": "Fe3Si", "contact_structure": "D0₃", "contact_space_group": "Fm-3m", "spin": "collinear, started from parallel moments", "terminating_element": null, "segregated_element": null, "method": "Periodic cells of alternating semiconductor and contact, each with two interfaces and its own orientation of the contact, which takes the strain. The learned potential PET-MAD chose each cell's endings and arrangement. Our DFT code then relaxed all but the semiconductor's middle in r²SCAN (PAW, 480 eV). That build's own runs of the bulk crystals set its energies and levels against tables of the crystals' lattices, energies of formation and HSE06 band edges. Those tables and the comparison with measurements were made beforehand, with older builds of our DFT code. A barrier joins r²SCAN's Fermi level to the bulk's HSE06 band edges through the electrostatic potential in that middle, with spin–orbit coupling in the valence edge. It is the named face's, and the interface energy is the mean of that face's and the opposite one's. The interface energy is against the bulk semiconductor and the strained contact, whose strain energy is r²SCAN's, at the chemical potentials given, which are in the middle of any range that is left free, and against the pure element for any added atoms. What any stress in that crystal adds to their difference is taken out. The comparison with measurements doesn't test that strain energy. The interface energy with no reservoir has each cell at the potentials that favour it least, of those that the two crystals allow. A relaxation has settled once its forces are under 0.12 eV/Å and the next step promises under 0.03 eV, or once they are under 0.35 eV/Å and two steps have gained under 0.03 eV.", "check_against_measurements": {"summary": "The calculated electron barriers were compared with 84 published values, for cleanly laid metals and a few silicides on 16 semiconductors, and their difference between two semiconductors under one contact was 0.42 eV off (root mean square), or 0.38 eV without two partly finished cases. Diamond, SiC, GaN and ZnO were then set aside, as their barriers had been 0.6 to 1.2 eV off in separate checks of changing the contact, and on the other eleven it was 0.30 eV off, against 0.58 eV for predicting none, with barriers that were 0.16 eV too low on average, and nearly 0.4 eV on ZnS, ZnTe and CdTe. The difference between two contacts on one III–V crystal was worse than predicting none, and so was that between two nitrides or other such compounds on Si or Ge. On Ge, counting a later comparison, six of the seven contacts that were calculated under 0.35 eV measure 0.49 to 0.60. The ordered alloys, InAs, GaSb, AlSb, AlP, BP, BAs, BeTe, CdSe, the polar faces of CdS, compound contacts on any of these but Si and Ge, hole barriers, interface energies and the effect of changing the face are unchecked.", "properties": {"electron barrier": {"bar": "missed, with an error in a change of 0.42 eV, against a bar of 0.40 and 1.50 for predicting no change, once two partly finished cases are counted", "least_change_taken_as_resolved": "0.45 eV"}}, "failed": {"a barrier's change between two contacts on one III–V crystal": "an error in a change of 0.22 eV, against a bar of 0.40 and 0.17 for predicting no change", "a barrier's change between two nitrides or other such compounds on Si or Ge": "an error in a change of 0.36 eV, against a bar of 0.40 and 0.26 for predicting no change"}}, "notes": ["with one cell, the barrier is that of the arrangement found, and another search could give a different one", "on this polar face the barrier is rough, as the potential's slope in the semiconductor's middle is followed in a straight line to the face", "every interface is clean and at 0 K; the search lets the outer 3 to 4 Å of each crystal mix, which for a reactive metal can take up most or all of the contact, as that may be only 11 Å thick", "the search is short and can miss the lowest arrangement, and the barriers have no image lowering or band bending", "the k-mesh is shifted to leave out the zone's centre, so states at a band's very edge aren't sampled; a negative barrier means that the Fermi level lies in the band, and its size is rough", "VASP supplied the band edges' small steps from the k-mesh to the true extrema, and the spin–orbit shift", "the search could add or remove outer atoms, so the element that meets the contact needn't be the one that usually ends this face"], "caution": "Some of these results are doubtful; see the notes after them.", "electron_barrier_eV": 0.16, "hole_barrier_eV": 2.0, "hse06_band_gap_eV": 2.16, "interface_energy_J_per_m2": 1.25, "interface_energy_with_no_reservoir_J_per_m2": 1.92, "values_are": "means over the cells", "cells_without_a_result": 0, "barrier_standard_error_eV": 0.14, "barrier_standard_error_is": "from the 0.14 eV by which such a contact's cells usually scatter", "chemical_potentials_against_the_elements_eV": {"Cd": -0.81, "S": -0.81, "Fe": -0.14, "Si": -0.41}, "cells": [{"contact_face": "(111)", "contact_strains_percent": [4.9, 4.9], "area_angstrom2": 45.2, "formula": "Cd21Fe38S25Si14", "electron_barrier_eV": 0.16, "hole_barrier_eV": 2.0, "interface_energy_J_per_m2": 1.25, "rough_electron_barrier_at_the_opposite_face_eV": 0.53, "k_mesh": [4, 4, 1], "largest_force_eV_per_angstrom": 0.118, "relaxation_settled": true, "thickest_mixed_layer_angstrom": 0.1, "contact_atoms": 52, "contact_atoms_over_3.6_angstrom_from_the_semiconductors": 33, "structure_from_the_learned_potential": {"lattice_angstrom": [[6.256, 3.612, 0.0], [-6.256, 3.612, 0.0], [-3.324, 0.388, 38.259]], "species": ["Si", "Si", "Si", "Fe", "Fe", "Fe", "Fe", "Fe", "Fe", "Fe", "Fe", "S", "S", "S", "Si", "Cd", "Cd", "Cd", "S", "S", "S", "Cd", "Cd", "Cd", "S", "S", "S", "Cd", "Cd", "Cd", "S", "S", "S", "Cd", "Cd", "Cd", "S", "S", "S", "Cd", "Cd", "Cd", "S", "S", "S", "Cd", "Cd", "Cd", "S", "S", "S", "Cd", "Cd", "Cd", "S", "S", "S", "S", "Fe", "Fe", "Fe", "Si", "Si", "Si", "Si", "Fe", "Fe", "Fe", "Fe", "Fe", "Fe", "Fe", "Fe", "Fe", "Si", "Si", "Si", "Fe", "Fe", "Fe", "Fe", "Fe", "Fe", "Fe", "Fe", "Fe", "Si", "Si", "Si", "Fe", "Fe", "Fe", "Fe", "Fe", "Fe", "Fe", "Fe", "Fe"], "cartesian_positions_angstrom": [[-5.974, 3.814, -14.159], [2.33, 3.875, -14.154], [-1.909, 3.804, -14.012], [0.469, 2.593, -13.476], [4.339, 2.693, -13.227], [-4.08, 2.611, -13.215], [-3.807, 4.954, -12.375], [-0.12, 4.706, -12.308], [-1.435, 2.513, -12.14], [0.156, 0.263, -11.953], [2.232, 3.862, -11.922], [4.31, 4.142, -11.503], [-2.034, 4.404, -11.288], [1.379, 5.831, -11.212], [0.715, 2.392, -11.207], [2.085, 3.568, -9.046], [-0.001, 0.04, -8.955], [-2.043, 3.623, -8.724], [4.14, 4.798, -8.088], [0.051, 4.852, -8.059], [-4.171, 4.809, -8.039], [-4.17, 4.816, -5.5], [-2.085, 1.204, -5.5], [0.0, 4.816, -5.5], [-2.085, 3.612, -4.666], [0.0, 0.0, -4.666], [2.085, 3.612, -4.666], [-2.085, 3.612, -2.112], [0.0, 0.0, -2.112], [2.085, 3.612, -2.112], [-4.17, 4.816, -1.277], [-2.085, 1.204, -1.277], [0.0, 4.816, -1.277], [-4.17, 4.816, 1.277], [-2.085, 1.204, 1.277], [0.0, 4.816, 1.277], [-2.085, 3.612, 2.112], [0.0, 0.0, 2.112], [2.085, 3.612, 2.112], [-2.085, 3.612, 4.666], [0.0, 0.0, 4.666], [2.085, 3.612, 4.666], [-4.17, 4.816, 5.5], [-2.085, 1.204, 5.5], [0.0, 4.816, 5.5], [-0.005, 4.806, 8.043], [-4.174, 4.806, 8.044], [4.165, 4.808, 8.044], [-0.005, 7.215, 8.878], [2.08, 3.603, 8.88], [-2.088, 3.604, 8.885], [0.022, 7.218, 11.419], [-2.085, 3.6, 11.426], [2.1, 3.615, 11.422], [4.187, 4.795, 12.299], [2.087, 1.208, 12.301], [0.009, 4.812, 12.314], [2.079, 5.998, 14.534], [4.043, 4.909, 14.584], [-4.142, 4.636, 14.586], [0.133, 4.881, 14.592], [-2.012, 4.949, 14.957], [-0.873, 2.985, 14.953], [0.001, 0.827, 14.994], [2.814, 3.174, 14.988], [-2.912, 3.117, 16.092], [0.983, 2.81, 16.117], [5.016, 3.038, 16.115], [1.145, 5.473, 16.543], [3.055, 1.76, 17.028], [-1.109, 1.744, 17.018], [-5.19, 4.039, 17.112], [-0.837, 4.317, 17.114], [2.998, 4.301, 17.107], [-3.176, 2.981, 18.237], [-0.946, 6.587, 18.265], [1.064, 3.055, 18.269], [-3.102, 5.417, 19.079], [-1.028, 1.801, 19.068], [1.076, 5.416, 19.01], [3.211, 4.17, 19.295], [-1.068, 4.182, 19.283], [-5.197, 4.285, 19.349], [-3.09, 3.0, 20.449], [-1.004, 6.607, 20.501], [1.08, 3.042, 20.51], [-3.133, 5.388, 21.32], [-0.964, 1.793, 21.301], [1.086, 5.453, 21.265], [3.173, 4.219, 21.882], [-1.018, 4.218, 21.884], [-5.171, 4.197, 21.975], [-3.076, 2.982, 22.688], [-1.042, 6.595, 22.763], [1.077, 3.069, 22.774], [-3.162, 5.448, 23.543], [-0.913, 1.784, 23.526], [1.035, 5.429, 23.522]]}, "structure_relaxed_in_r2scan": {"lattice_angstrom": [[6.256, 3.612, 0.0], [-6.256, 3.612, 0.0], [-3.641, 1.329, 39.609]], "species": ["Si", "Si", "Si", "Fe", "Fe", "Fe", "Fe", "Fe", "Fe", "Fe", "Fe", "S", "S", "S", "Si", "Cd", "Cd", "Cd", "S", "S", "S", "Cd", "Cd", "Cd", "S", "S", "S", "Cd", "Cd", "Cd", "S", "S", "S", "Cd", "Cd", "Cd", "S", "S", "S", "Cd", "Cd", "Cd", "S", "S", "S", "Cd", "Cd", "Cd", "S", "S", "S", "Cd", "Cd", "Cd", "S", "S", "S", "S", "Fe", "Fe", "Fe", "Si", "Si", "Si", "Si", "Fe", "Fe", "Fe", "Fe", "Fe", "Fe", "Fe", "Fe", "Fe", "Si", "Si", "Si", "Fe", "Fe", "Fe", "Fe", "Fe", "Fe", "Fe", "Fe", "Fe", "Si", "Si", "Si", "Fe", "Fe", "Fe", "Fe", "Fe", "Fe", "Fe", "Fe", "Fe"], "cartesian_positions_angstrom": [[-6.212, 2.221, -14.322], [2.233, 2.218, -14.73], [-2.018, 2.359, -14.391], [0.076, 1.03, -13.801], [3.986, 1.14, -13.163], [-4.105, 0.894, -13.693], [-4.223, 3.147, -12.66], [-0.311, 3.347, -12.679], [-2.03, 0.913, -12.322], [-0.304, -1.137, -11.992], [1.93, 2.397, -12.442], [3.828, 2.578, -11.137], [-2.237, 3.036, -11.314], [1.292, 4.588, -11.433], [0.363, 1.035, -11.492], [2.124, 3.64, -8.9], [-0.016, -0.014, -9.036], [-2.109, 3.662, -8.802], [4.193, 4.824, -8.041], [0.007, 4.85, -8.059], [-4.214, 4.847, -8.044], [-4.17, 4.816, -5.5], [-2.085, 1.204, -5.5], [0.0, 4.816, -5.5], [-2.085, 3.612, -4.666], [0.0, 0.0, -4.666], [2.085, 3.612, -4.666], [-2.085, 3.612, -2.112], [0.0, 0.0, -2.112], [2.085, 3.612, -2.112], [-4.17, 4.816, -1.277], [-2.085, 1.204, -1.277], [0.0, 4.816, -1.277], [-4.17, 4.816, 1.277], [-2.085, 1.204, 1.277], [0.0, 4.816, 1.277], [-2.085, 3.612, 2.112], [0.0, 0.0, 2.112], [2.085, 3.612, 2.112], [-2.085, 3.612, 4.666], [0.0, 0.0, 4.666], [2.085, 3.612, 4.666], [-4.17, 4.816, 5.5], [-2.085, 1.204, 5.5], [0.0, 4.816, 5.5], [-0.018, 4.806, 8.05], [-4.18, 4.808, 8.049], [4.167, 4.811, 8.057], [-0.002, 7.21, 8.895], [2.074, 3.608, 8.884], [-2.103, 3.605, 8.904], [0.042, 7.173, 11.448], [-2.132, 3.601, 11.461], [2.059, 3.648, 11.43], [4.207, 4.772, 12.23], [2.062, 1.258, 12.308], [-0.05, 4.777, 12.311], [2.014, 5.942, 14.586], [4.061, 4.78, 14.516], [-4.304, 4.755, 14.621], [0.04, 4.834, 14.665], [-2.165, 5.162, 15.287], [-1.124, 3.012, 15.322], [-0.044, 0.874, 15.669], [2.628, 3.638, 15.781], [-3.259, 3.225, 16.327], [0.736, 2.923, 16.618], [4.758, 3.136, 16.651], [0.857, 5.617, 16.943], [2.753, 1.783, 17.376], [-1.446, 1.861, 17.457], [-5.63, 4.196, 18.01], [-1.21, 4.329, 17.543], [2.71, 4.215, 18.171], [-3.487, 3.036, 18.668], [-1.449, 6.527, 18.909], [0.688, 2.796, 19.001], [-3.522, 5.203, 19.719], [-1.435, 1.601, 19.859], [0.758, 5.235, 19.395], [2.742, 3.823, 20.564], [-1.349, 4.051, 20.124], [-5.578, 3.911, 20.449], [-3.422, 2.63, 21.015], [-1.388, 6.216, 21.196], [0.642, 2.624, 21.419], [-3.48, 4.937, 22.081], [-1.433, 1.19, 22.185], [0.732, 5.089, 21.917], [2.668, 3.678, 22.937], [-1.328, 3.67, 22.513], [-5.539, 3.723, 22.879], [-3.452, 2.497, 23.448], [-1.373, 6.044, 23.56], [0.652, 2.4, 23.86], [-3.476, 4.811, 24.542], [-1.488, 1.142, 24.566], [0.708, 4.915, 24.569]]}}], "notes_on_the_results": {"notes": ["in cell 1 the two interfaces together are rich in the semiconductor's anions, as the search could choose among a face's endings and add atoms; a real contact with fewer to draw on could have another barrier", "at electron barriers under 0.18 eV the Fermi level is inside r²SCAN's own conduction band, whose electrons may hold the barrier up", "the search could add or remove atoms at the chemical potentials given, as if from a reservoir, and the interface energy includes what that gained; had the two crystals been their only source, with pure elements left over, the same cells would give 1.92 J/m², or less if those elements reacted in turn", "the calculated gap is 0.2 to 0.4 eV narrower than the measured one", "the learned potential has no spin; in r²SCAN the moments were started parallel, and some may have turned over; no other start was tried, though another order may lie lower, and the real crystal may be antiferromagnetic or nonmagnetic"]}, "run_times": ["structure search with the learned potential PET-MAD (98 atoms): 621 s on 16 vCPUs (AMD EPYC).", "r²SCAN relaxation in our DFT code (98 atoms): 759 s on 16 vCPUs (AMD EPYC).", "r²SCAN relaxation of a contact's cell in our DFT code (98 atoms): 612 s on 32 vCPUs (Intel Xeon).", "r²SCAN single point of a contact's cell in our DFT code (98 atoms): 127 s on 60 vCPUs (AMD EPYC).", "r²SCAN single point of the bulk semiconductor in our DFT code (4 atoms): 3 s on 16 vCPUs (Intel Xeon).", "r²SCAN single points of the bulk references in our DFT code, 3 runs (4 to 32 atoms): 3 to 18 s each on 8 vCPUs (AMD EPYC, Intel Xeon).", "r²SCAN single points of the bulk references in our DFT code, 3 runs (1 to 2 atoms): 3 to 5 s each on 16 vCPUs (AMD EPYC).", "r²SCAN relaxation of the bulk contact, strained and unstrained, in our DFT code (4 atoms): 47 s on 4 vCPUs (AMD EPYC)."]}